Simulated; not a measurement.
{"formula": "MgTe2O5", "space_group": "Pbcn", "property": "point defect", "of": {"defect": "Fe on Mg's site"}, "method": {"name": "HSE06 supercell at one k-point, with the atoms held where r²SCAN left them after a search in PBEsol, and corrected for its size", "program": "VASP 6.6.1, with our DFT code for the band gap and the permittivities, and pydefect 0.10.1 for the correction", "known_error": "Twelve levels of V to Ni in five semiconductors, none an oxide or halide, lay 0.2 eV too near the valence band on average and up to 0.75."}, "notes": ["Charges from +4 to −2 were calculated, in a supercell of 128 atoms whose images lie 12.9 Å apart. There, at one mean-value k-point, away from Γ, VASP relaxed 36 defect structures with PBEsol, and then, with r²SCAN, the best at each charge that the defect held. A relaxation stops, often at its first step in the second functional, once it is predicted to gain under 4 meV more in the first or 8 meV in the second, and that gain is counted. One that runs out of steps may have up to 50 meV left. The size correction (after Kumagai and Oba) uses a static permittivity of 8 to 21 by axis.", "An electron that might trap itself beside it wasn't sought.", "The remaining notes are on the crystal's structure and ground state.", "The gap in r²SCAN is typically 20 to 30% too narrow, by our tests."], "caution": "Some of these results are doubtful; see the notes after them.", "structure": {"cell": {"a": 7.291, "b": 10.697, "c": 5.988}, "sites": [["Mg", "4c", 0, 0.0574, 0.25], ["Te", "8d", 0.1347, 0.3455, 0.009], ["O", "4c", 0, 0.4372, 0.25], ["O", "8d", 0.1485, 0.066, 0.5504], ["O", "8d", 0.1897, 0.2051, 0.1832]], "relaxed_in": "r²SCAN", "starting_structure": "a measured one from the Crystallography Open Database"}, "values": {"stable_charges": null, "transition_levels": null}, "ground_state": {"method": "r²SCAN", "program": "our DFT code", "energy_above_hull_meV_per_atom": 10, "magnetic_order": "none"}, "notes_on_the_results": {"notes": ["VASP then ran HSE06 on three of the defect's structures and on the perfect cell, with the atoms held. Those are the states that were stable in r²SCAN or might become so, with any other spin that lay lowest in PBEsol but that neither of the two could hold, and the hybrid hasn't tested any other charge. The valence-band top is the perfect cell's highest level, moved by r²SCAN's step from its k-point to the true top, and the gap of 3.4 eV is HSE06's by our DFT code. These values leave out spin–orbit coupling, which narrows the ground state's gap by 0.05 eV.", "Its levels in HSE06 aren't settled, since not every run finished soundly.", "Counting from the valence-band top, the study from r²SCAN's energies, in the same gap, has (+1/0) at 1.54 eV.", "These further numbers aren't settled. By HSE06's own states, at +2 and +1, the charge is +1 throughout the gap."]}, "run_times": {"this_property": ["Our DFT code, r²SCAN single point (32 atoms, 24 k-points): 17 s on 4 vCPUs (AMD EPYC).", "Our DFT code, HSE06 single point with band energies (32 atoms, 24 k-points, bands at 1 k-point): 3.0 min on 16 vCPUs (AMD EPYC).", "Our DFT code, r²SCAN single point with band energies (32 atoms, 54 k-points, bands at 4 k-points): 11 s on 16 vCPUs (AMD EPYC).", "Our DFT code, r²SCAN DFPT Γ-point phonons, permittivity and Born charges with their ground state (32 atoms, 36 k-points, further k-points of its own for the field's response): 3.0 min on 16 vCPUs (Intel Xeon).", "pydefect, finite-size charge corrections, 41 runs: 2 to 4 s each on 4 vCPUs, summing to 1.7 min.", "Its runs, timed or not, include those on the perfect crystal, and the semilocal search for the defect's structures."]}}